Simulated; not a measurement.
{"formula": "Rb2Mo(IO3)6", "space_group": "R-3", "property": "lattice thermal conductivity", "of": {"temperature_K": 300}, "method": {"name": "harmonic phonons by finite displacements in r²SCAN", "program": "Our DFT code for the forces and phonopy 4.13 for the interpolation, with our own scripts for the force constants and sums", "known_error": "In our tests of r²SCAN, 11 of 136 crystals with a measured structure had an imaginary mode, and in 7 crystals whose lowest mode was at 20i to 73i cm⁻¹, VASP's lay within 9 cm⁻¹ of it."}, "notes": ["The values leave out spin–orbit coupling.", "The remaining notes are on the crystal's structure and ground state.", "r²SCAN can choose the wrong magnetic order, or give one to a crystal that really has none."], "caution": "Some of these results are doubtful; see the notes after them.", "structure": {"cell": {"a": 11.508, "c": 11.505}, "sites": [["Rb", "6c", 0, 0, 0.3329], ["Mo", "3a", 0, 0, 0], ["I", "18f", 0.0182, 0.4063, 0.7772], ["O", "18f", 0.0467, 0.5739, 0.3599], ["O", "18f", 0.0663, 0.5413, 0.122], ["O", "18f", 0.074, 0.1612, 0.1048]], "relaxed_in": "r²SCAN", "starting_structure": "a measured one from the Crystallography Open Database"}, "values": {"conductivity_W_per_m_K": null}, "ground_state": {"method": "r²SCAN", "program": "our DFT code", "energy_above_hull_meV_per_atom": 57, "magnetic_order": "antiferromagnetic"}, "notes_on_the_results": {"notes": ["Those differ slightly, which adds to the error of any difference between the runs, and can by itself fail a check.", "No conductivity was calculated, since the Boltzmann equation needs every phonon to be real.", "There are imaginary modes at 4 of the 4 wavevectors that were calculated. The lowest calculated mode is 117i cm⁻¹ at Γ. It has 64% of its kinetic energy on O and 36% on I. O moves furthest. So the crystal would distort at 0 K, unless zero-point motion prevents it. Heat can make such a structure stable, which harmonic phonons can't show.", "The remaining notes are on the crystal's structure and ground state.", "Without a U, the gap in r²SCAN of a compound with moments on an open d shell can be several times too narrow."]}, "run_times": {"this_property": ["Our DFT code, r²SCAN single point, 128 runs (spin-polarised): from 41 s (54 atoms, 4×4×4 k-mesh) to 6.6 min (108 atoms, 32 k-points) on 16 vCPUs, summing to 7.8 h.", "Our DFT code, PBEsol+U single point (54 atoms, 16 k-points, spin-polarised): 49 s on 16 vCPUs (AMD EPYC).", "Our DFT code, PBEsol+U search for the lowest filling of the orbitals (54 atoms, 4 k-points, spin-polarised, light settings): 6.3 min on 16 vCPUs (AMD EPYC).", "Our DFT code, PBEsol+U single point, 6 runs (54 atoms, spin-polarised): from 11 s to 53 s (both of those: 16 k-points) on 16 vCPUs (AMD EPYC), summing to 3.4 min.", "Our DFT code, PBEsol+U relaxation (54 atoms, 16 k-points, spin-polarised, 9 steps): 36 s on 16 vCPUs (AMD EPYC).", "Our DFT code, PBEsol+U single point with band energies, 2 runs (54 atoms, 50 k-points, spin-polarised): 31 s (bands at 16 k-points) and 38 s (bands at 22 k-points) on 16 vCPUs (AMD EPYC).", "Our DFT code, PBEsol+U DFPT permittivity and Born charges with their ground state (54 atoms, 3×3×3 k-mesh, further k-points of its own for the field's response, spin-polarised): 2.6 min on 16 vCPUs (AMD EPYC).", "phonopy, phonon spectrum and thermal properties from given force constants (27 atoms): 7 s on 4 vCPUs (AMD EPYC).", "phonopy, phonon density of states from given force constants (27 atoms): 3 s on 4 vCPUs (AMD EPYC).", "Together these used 129 vCPU-hours."]}}